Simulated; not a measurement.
{"formula": "K2SiSe3", "space_group": "C2/m", "property": "refractive index and optical absorption", "method": {"name": "r²SCAN+rVV10 by independent particles, moved to HSE06's gap, without excitons, local fields, phonons or spin–orbit coupling", "program": "dft", "known_error": "In our tests on 54 crystals with direct gaps over 1.2 eV, it missed the refractive index measured below the gap by 3% on average, while Abbe numbers were about a quarter too high, and absorption near the edge was often only half the measured."}, "notes": ["The onsets share the error of HSE06's gap. In our tests on 150 semiconductors to which it gave 1 to 4 eV, HSE06 missed the measured gap by 0.3 eV on average, and was up to about 1 eV too narrow in ionic ones.", "Coordinates of k are in the reciprocal axes of the conventional cell.", "The remaining notes are on the crystal's structure and ground state.", "The gap in r²SCAN+rVV10 is typically 20 to 30% too narrow, by our tests."], "structure": {"cell": {"a": 13.342, "b": 6.889, "c": 9.555, "beta": 124.6}, "sites": [["K", "4i", 0.0866, 0, 0.3713], ["K", "4i", 0.3123, 0, 0.1846], ["Si", "4i", 0.3794, 0, 0.8148], ["Se", "4g", 0, 0.2486, 0], ["Se", "4i", 0.1986, 0, 0.7755], ["Se", "4i", 0.3854, 0, 0.5874]], "relaxed_in": "r²SCAN+rVV10", "starting_structure": "a calculated one, made by putting other elements into a structure from the Materials Project or the Crystallography Open Database and relaxing it with the learned potential PET-OMat"}, "values": {"refractive_index_at_long_wavelengths": 2.04, "electronic_permittivity": 4.18, "refractive_index_at_589_nm": 2.13, "refractive_index_at_589_nm_by_polarisation": {"along b": 2.05, "perpendicular to the bc plane": 2.16, "along c": 2.17}, "birefringence_at_long_wavelengths": 0.106, "birefringence_at_589_nm": 0.127, "abbe_number": 17, "onset_of_direct_absorption_at_1_per_μm_eV": 3.41, "onset_above_band_gap_eV": 0.64, "onset_of_direct_absorption_at_10_per_μm_eV": 4.19, "direct_absorption_at_589_nm_per_μm": 0, "efficiency_of_an_ideal_solar_cell_0.5_μm_thick_by_direct_absorption_percent": 1.6}, "ground_state": {"method": "r²SCAN+rVV10", "program": "dft", "energy_above_hull_meV_per_atom": 0, "magnetic_order": "none"}, "notes_on_the_results": {"notes": ["Every transition is moved up by 0.58 eV, which makes the least direct gap 2.90 eV, as in HSE06. The band gap in HSE06 is 2.77 eV, and without phonons nothing is absorbed between the two.", "The transition across r²SCAN+rVV10's least direct gap, at the zone-boundary point k = (1, 0, −0.5), is forbidden or nearly so: its Kane energy 2|p|²/m is under 0.01 eV. The first transition at that point whose mean Kane energy is 1 eV or more lies 1.15 eV higher.", "Direct absorption that is under 1 per μm, but can still matter in a thick piece, begins at the least direct gap of 2.90 eV.", "Some polarisation reaches 1 per μm at 3.33 eV, and at 3.64 eV all of them do, a spread of 0.31 eV. The first polarisation lies along b and the last at 47° from a, 90° apart.", "Up to 10 eV, the mean ε₂, smoothed by 0.1 eV, has peaks of 8.0 at 7.2 eV and 7.7 at 8.0 eV.", "Sunlight (AM1.5G) offers 3.4 mA/cm² above the band gap of 2.77 eV, of which a film 500 nm thick on a mirror, with no reflection at its front, absorbs 0.7 by direct transitions. With only the radiative loss of a perfect absorber with that gap, a film's efficiency would be 1.6%."]}, "run_times": {"this_property": ["HSE06 single point with band energies (12 atoms, 30 k-points, bands at 5 k-points): 22 s on 16 vCPUs (Intel Xeon).", "r²SCAN+rVV10 single point with independent-particle optics (12 atoms, 48 k-points, 134 bands, k·p interpolation between the k-points): 95 s on 4 vCPUs (Intel Xeon).", "r²SCAN+rVV10 single point with independent-particle optics (12 atoms, 48 k-points, 1 k-point for the optics, 23 empty bands): 60 s on 4 vCPUs (Intel Xeon).", "Together these used 16 vCPU-minutes."]}}